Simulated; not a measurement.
{"formula": "InZr3F15", "space_group": "R-3c", "property": "large polarons", "method": {"name": "r²SCAN, by Fröhlich's model and Feynman's solution of it, from the band masses, the Born charges and the vibrations at Γ", "program": "dft", "known_error": "In our tests on six simple semiconductors and halides, the electrons' coupling lay within 20% of the value that follows from measurements in five (listed by Devreese, arXiv:cond-mat/0004497) and was half of it in CuCl (whose measured phonon we took from memory), and holes, edges of d or f bands and compounds of Pb, Bi or Po weren't tested."}, "notes": ["Spin–orbit coupling is left out. Where an edge is made of the levels of In, other than s levels, it can change that carrier's mass severalfold, and the other values change with the mass.", "Masses are in electron masses, at the polar phonons' energy from each band edge, and α is the Fröhlich coupling. The model leaves out short-range forces, which can trap a carrier whatever its α.", "The remaining notes are on the crystal's structure and ground state.", "The gap of a halide in r²SCAN is typically 25 to 35% too narrow, by our tests."], "values": {"electron_frohlich_coupling": 15.7, "electron_polaron_binding_meV": null, "electron_polaron_mass_m_e": null, "hole_frohlich_coupling": 15.7, "hole_polaron_binding_meV": null, "hole_polaron_mass_m_e": null, "mean_longitudinal_polar_phonon_meV": 65}, "structure": {"cell": {"a": 12.125, "c": 11.135}, "sites": [["In", "6a", 0, 0, 0.25], ["Zr", "18e", 0.4304, 0, 0.25], ["F", "18e", 0.7119, 0, 0.25], ["F", "36f", 0.0513, 0.4753, 0.6236], ["F", "36f", 0.0761, 0.1593, 0.1393]], "relaxed_in": "r²SCAN", "starting_structure": "a calculated one from the Materials Project"}, "ground_state": {"method": "r²SCAN", "program": "dft", "energy_above_hull_meV_per_atom": 0, "magnetic_order": "none"}, "notes_on_the_results": {"notes": ["ε∞ is 2.63 and ε₀ is 9.63, and 1/ε∞ − 1/ε₀, as a mean over directions, is 0.277. The longitudinal polar modes that screen most lie between 39 and 78 meV.", "Electrons, at Γ: the conductivity mass is 11, and α uses ⟨√m⟩² = 15. Summed over the polar modes, α is 15.66, and with a mean phonon of 64 meV the length √(ħ/2mω) is 2.0 Å. The polaron is bound by 1860 meV, and its mass is 37000. With the band's anisotropy, the coupling is taken to add to the polaron's mass as α = 21.14 would in a round band. By direction and band, the masses run from about 4.2 to 39 or more, so one mass stands for them only roughly. The polaron's binding and mass count as no value, since so strongly coupled a carrier may well trap itself and hop, which a large polaron's model doesn't describe.", "Holes, at Γ: the conductivity mass is 11, and α uses ⟨√m⟩² = 15, over 2 bands. Summed over the polar modes, α is 15.71, and with a mean phonon of 65 meV the length √(ħ/2mω) is 2.0 Å. The polaron is bound by 1880 meV, and its mass is 15000. The bands' mixing, which is left out, would make the polaron heavier. The polaron's binding and mass count as no value, since so strongly coupled a carrier may well trap itself and hop, which a large polaron's model doesn't describe."]}, "run_times": {"this_property": ["r²SCAN DFPT Γ-point phonons, permittivity and Born charges with their ground state (38 atoms, 3×3×3 k-mesh, further k-points of its own for the field's response): 83 s on 16 vCPUs (Intel Xeon).", "r²SCAN single point with band energies (38 atoms, 3×3×3 k-mesh, bands at 56 k-points): 33 s on 16 vCPUs (Intel Xeon).", "Together these used 31 vCPU-minutes."]}}